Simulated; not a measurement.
{"formula": "Ba5Sb3", "space_group": "P6_3/mcm", "property": "Bader charges", "method": {"name": "r²SCAN+rVV10, with Bader's analysis of the density", "program": "our DFT code", "known_error": "In our tests on over 100 crystals, our DFT code's and VASP's mean charges of an element differed by 0.01 e in the median, and by about 0.3 e at most, in perchlorates, where our DFT code's match a calculation with all the electrons."}, "notes": ["Sites are numbered by element in the order of the structure's list, and are given only where an element's atoms differ by 0.05 e or more.", "A Bader charge is not an oxidation state: in a salt it's usually smaller, and in an alloy it also counts how the atoms share the space.", "Our own script averages the atoms' charges, and gives any maximum of the density on a bond between two like atoms of a non-metal or metalloid to those atoms.", "The values leave out spin–orbit coupling.", "The remaining notes are on the crystal's structure and ground state.", "r²SCAN+rVV10 can choose the wrong magnetic order, or give one to a crystal that really has none."], "caution": "The crystal's structure or ground state is in some doubt; see the notes after the results.", "structure": {"cell": {"a": 10.052, "c": 7.751}, "sites": [["Ba", "4d", "1/3", "2/3", 0], ["Ba", "6g", 0.2559, 0, 0.25], ["Sb", "6g", 0.6096, 0, 0.25]], "relaxed_in": "r²SCAN+rVV10", "starting_structure": "a calculated one from the Materials Project"}, "values": {"mean_charges_e": {"Ba": 1.19, "Sb": -1.88}, "charges_of_unlike_sites_e": {"Ba1": 1.23, "Ba2": 1.15}, "mean_basin_volumes_Å3": {"Ba": 33.0, "Sb": 55.0}, "electrons_outside_the_atoms_per_formula_unit": 0.3}, "ground_state": {"method": "r²SCAN+rVV10", "program": "our DFT code", "energy_above_hull_meV_per_atom": 0, "magnetic_order": "ferromagnetic", "kind_of_order_is_decided_in_this_method": false}, "notes_on_the_results": {"notes": ["The density has maxima away from the nuclei, whose 0.30 electrons per formula unit belong to no atom.", "The basins leave out 3% of the cell, where the density is under 0.001 electrons per bohr³ or belongs to no atom.", "The remaining notes are on the crystal's structure and ground state.", "The magnetic order is undecided, since a rougher run with opposed spins, which are slight within the atomic spheres, ended near or below parallel spins and wasn't followed up.", "In r²SCAN+rVV10, a gap as narrow as this crystal's is often half the real one, or less."]}, "run_times": {"this_property": ["Our DFT code, r²SCAN+rVV10 single point with Bader charges (16 atoms, 80 k-points, spin-polarised): 33 s on 16 vCPUs (AMD EPYC)."]}}